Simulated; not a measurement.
{"formula": "CePdPb", "space_group": "P-62m", "property": "a calculation that gave no result", "of": {"calculation": "magnetocrystalline anisotropy", "settings": {"functional": "r2SCAN", "self-consistent": false}}, "method": {"name": "magnetocrystalline anisotropy, for the crystal as relaxed in r²SCAN", "program": "dft"}, "notes": ["The remaining notes are on the crystal's structure and ground state.", "r²SCAN leaves the 4f electron of trivalent Ce at the Fermi level, which can make an insulator a metal. A partly filled 4f shell has several states in r²SCAN, and a calculation can end in one that is up to 0.1 eV per atom above the lowest.", "r²SCAN can give a metal moments that are too large, or that the real one lacks, and can choose the wrong order."], "caution": "The crystal's structure or ground state is in some doubt; see the notes after the results.", "structure": {"cell": {"a": 7.785, "c": 4.185}, "sites": [["Ce", "3f", 0.4118, 0, 0], ["Pd", "1a", 0, 0, 0], ["Pd", "2d", "1/3", "2/3", 0.5], ["Pb", "3g", 0.7448, 0, 0.5]], "relaxed_in": "r²SCAN", "starting_structure": "a calculated one from the Open Quantum Materials Database"}, "ground_state": {"method": "r²SCAN", "program": "dft", "energy_above_hull_meV_per_atom": 0, "magnetic_order": "ferromagnetic", "kind_of_order_is_decided_in_this_method": false}, "notes_on_the_results": {"notes": ["The anisotropy is not settled, since the spins' response to spin–orbit coupling could not be solved.", "The remaining notes are on the crystal's structure and ground state.", "The magnetic order is undecided, since the states that were compared may fill their orbitals differently.", "Spin–orbit coupling takes the ground state's density of states at the Fermi level from 0.37 to 0.00 per eV per atom."]}, "run_times": {"this_calculation": ["r²SCAN single point with force-theorem magnetic anisotropy, stopped by an error (9 atoms, 225 k-points, spin-polarised): 90 s on 16 vCPUs (AMD EPYC)."]}}